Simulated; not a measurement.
{"material": "amorphous Al₂Sr₂O₅ on GaN", "family": "amorphous insulators on GaN and silicon carbide", "design": {"channel": "GaN", "host": "Al", "guest": "Sr", "share": 0.5, "nitrogen": 0}, "what": "one cell of amorphous Al₂Sr₂O₅", "formula": "Al24Sr24O60", "method": "Quenched from the melt with the learned potential PET-MAD, which also gave the vibrations, and relaxed with its cell in r²SCAN (our DFT code). The gap with vibrations is from one snapshot, so its difference from the gap at rest is noisy. A gap is at Γ. It passes over one filled level for every 20 anions, and up to as many empty ones that are spread over fewer than ten atoms. Our DFT code is version 0.2.0, and VASP is version 6.6.1, in our patched build r10. PET-MAD gives forces in two ways, as the gradient of its energy and by a quicker direct prediction, which needn't agree with it. This cell was quenched with the gradient, and the glasses in the method's own check against measurements with the direct forces. The optical permittivity is from r²SCAN in VASP.", "check_against_measurements": {"summary": "Barriers for holes were compared with 18 photoemission values from three groups, mostly of simple oxides on GaN. A change of insulator within one group's values was 0.63 eV off, against 1.03 eV for predicting no change, but among the metal oxides alone it was hardly better than predicting no change. Barriers for electrons failed the same check (1.6 eV off, no better than no change), and oxynitrides, the interface's own dipole and the other properties are unchecked.", "properties": {"barrier for holes": {"bar": "missed, with an error in a change of 0.63 eV, where 0.5 was allowed and predicting no change gives 1.03", "least_change_taken_as_resolved": "0.65 eV"}}, "failed": {"barrier for electrons": "an error in a change of 1.63 eV, against a bar of 0.50 and 1.60 for predicting no change"}}, "known_limit": "Against 12 measured cases on GaN and SiC, ten of this method's conduction edges were within about 0.8 eV, as often high as low. MgO's was about 3 eV too low, and that of an oxide of Al and Ti 1.5 eV too high. So a change in the barrier for electrons between insulators was no better than predicting none.", "caveats": ["By our own rule, a cell is partly crystallised if its cations' strongest Bragg peak is over half a perfect crystal's. Glassy ones have 0.15 to 0.4 of it, and some lie between.", "The hybrid's gaps of these glasses can miss those of real films by about 2 eV either way. Silica's is 9.9 eV against a measured 8.9 (Afanas'ev and Stesmans, 2000), and MgO's barriers on GaN are 2.3 eV for holes and 0.1 for electrons, against a measured 1.2 and 2.8 (Supardan and colleagues, 2019)."], "quench_ps": 13.8, "partly_crystallised": false, "density_g_cm3": 3.752, "optical_permittivity_zz": 2.872, "gap_ev": {"r2scan": 3.788, "hse06": 4.789, "dielectric_dependent_pbe0": 6.428, "dielectric_dependent_pbe0_with_vibrations": 6.276}, "cations": {"Al": {"anions_around": 4.0, "median_bond_angstrom": 1.77}, "Sr": {"anions_around": 5.833, "median_bond_angstrom": 2.533}}, "largest_force_left_ev_angstrom": 0.038, "structure_from_learned_potential": {"lattice_angstrom": [[11.85, 0.0, 0.0], [0.0, 11.85, 0.0], [0.0, 0.0, 11.85]], "sites_fractional": [["Sr", 0.8691, 0.935, 0.7903], ["O", 0.9896, 0.8207, 0.2678], ["O", 0.3795, 0.9101, 0.7882], ["Sr", 0.1565, 0.6991, 0.2146], ["Al", 0.385, 0.649, 0.2788], ["Sr", 0.0689, 0.155, 0.0209], ["O", 0.7979, 0.7299, 0.8398], ["Al", 0.312, 0.654, 0.0013], ["Al", 0.5936, 0.2582, 0.109], ["O", 0.8755, 0.252, 0.9977], ["Al", 0.1225, 0.2831, 0.3594], ["O", 0.5754, 0.6932, 0.7211], ["Sr", 0.0421, 0.7766, 0.5938], ["Al", 0.0282, 0.9116, 0.1519], ["Al", 0.3423, 0.8638, 0.4682], ["Al", 0.3957, 0.2118, 0.0188], ["Sr", 0.581, 0.196, 0.8314], ["Sr", 0.2057, 0.0064, 0.76], ["Al", 0.1049, 0.5102, 0.6946], ["O", 0.6204, 0.3965, 0.8103], ["O", 0.2796, 0.5503, 0.3021], ["O", 0.7902, 0.5067, 0.7724], ["O", 0.4502, 0.3092, 0.1319], ["Sr", 0.6386, 0.9781, 0.0602], ["O", 0.0303, 0.4055, 0.6258], ["O", 0.1738, 0.705, 0.9817], ["Al", 0.2417, 0.3057, 0.8242], ["O", 0.7939, 0.2562, 0.7499], ["O", 0.2975, 0.1213, 0.0847], ["O", 0.3947, 0.7046, 0.8907], ["O", 0.6685, 0.3724, 0.0449], ["O", 0.7644, 0.0764, 0.4036], ["O", 0.3803, 0.2738, 0.8845], ["O", 0.3352, 0.0089, 0.4334], ["Sr", 0.8502, 0.6865, 0.0458], ["O", 0.9886, 0.8391, 0.0264], ["Sr", 0.2511, 0.482, 0.4824], ["O", 0.7442, 0.0706, 0.895], ["O", 0.7826, 0.8384, 0.4279], ["Al", 0.7118, 0.4781, 0.906], ["O", 0.5343, 0.1514, 0.0215], ["Sr", 0.3929, 0.1225, 0.2793], ["O", 0.0107, 0.5908, 0.7822], ["Sr", 0.0188, 0.2095, 0.6429], ["Al", 0.273, 0.9706, 0.068], ["Sr", 0.4364, 0.5005, 0.8056], ["O", 0.5216, 0.5945, 0.2872], ["Sr", 0.5736, 0.4604, 0.4355], ["O", 0.8596, 0.6718, 0.6129], ["Al", 0.4371, 0.8479, 0.9089], ["O", 0.4055, 0.9142, 0.0363], ["O", 0.0865, 0.2885, 0.2098], ["Al", 0.8463, 0.1763, 0.8709], ["O", 0.6315, 0.5987, 0.941], ["O", 0.8403, 0.4899, 0.9877], ["Sr", 0.2963, 0.7351, 0.7011], ["O", 0.8697, 0.3856, 0.2081], ["O", 0.268, 0.2831, 0.3842], ["O", 0.747, 0.9805, 0.6231], ["O", 0.0637, 0.5293, 0.1465], ["O", 0.0756, 0.8407, 0.7861], ["O", 0.9796, 0.0439, 0.1745], ["Al", 0.8211, 0.3679, 0.0695], ["O", 0.1599, 0.3121, 0.9463], ["O", 0.5506, 0.2021, 0.4049], ["O", 0.1608, 0.6111, 0.6031], ["Sr", 0.5567, 0.9291, 0.6854], ["O", 0.7547, 0.7825, 0.1954], ["Al", 0.7795, 0.7013, 0.4946], ["Al", 0.5266, 0.6725, 0.5842], ["Al", 0.8705, 0.6275, 0.7547], ["Sr", 0.5836, 0.8047, 0.3235], ["O", 0.1776, 0.9588, 0.9548], ["O", 0.0436, 0.1818, 0.4285], ["Al", 0.6451, 0.7158, 0.8479], ["Sr", 0.6839, 0.1768, 0.5678], ["O", 0.9726, 0.1121, 0.824], ["Al", 0.0116, 0.422, 0.2288], ["O", 0.7221, 0.3887, 0.563], ["Al", 0.7346, 0.3871, 0.7086], ["O", 0.059, 0.4226, 0.372], ["O", 0.3644, 0.6826, 0.1353], ["O", 0.8605, 0.646, 0.3811], ["Al", 0.8213, 0.968, 0.4972], ["Sr", 0.9059, 0.475, 0.4909], ["O", 0.6412, 0.6571, 0.492], ["Al", 0.6394, 0.1131, 0.3236], ["O", 0.9643, 0.9595, 0.528], ["O", 0.6846, 0.1962, 0.2058], ["Sr", 0.5172, 0.5265, 0.0968], ["O", 0.5895, 0.844, 0.9004], ["O", 0.456, 0.8029, 0.5517], ["Sr", 0.26, 0.3995, 0.1589], ["O", 0.3587, 0.7759, 0.3492], ["Sr", 0.3661, 0.1749, 0.5514], ["O", 0.2193, 0.2078, 0.7118], ["O", 0.2193, 0.8573, 0.5512], ["O", 0.3298, 0.5079, 0.9947], ["Al", 0.1041, 0.8284, 0.9309], ["Sr", 0.0859, 0.4984, 0.9489], ["Al", 0.8538, 0.7752, 0.3034], ["O", 0.5197, 0.1252, 0.6611], ["O", 0.2254, 0.4487, 0.7663], ["O", 0.4418, 0.5501, 0.5785], ["Sr", 0.1139, 0.9911, 0.3927], ["O", 0.5686, 0.9999, 0.263], ["O", 0.1803, 0.9164, 0.1761], ["Sr", 0.8905, 0.1815, 0.2705]]}, "structure_after_r2scan": {"lattice_angstrom": [[11.56, 0.183, -0.512], [0.183, 11.998, -0.179], [-0.512, -0.179, 11.869]], "sites_fractional": [["Sr", 0.8754, 0.9275, 0.782], ["O", 0.9802, 0.8267, 0.2591], ["O", 0.3719, 0.9254, 0.8007], ["Sr", 0.1647, 0.7127, 0.2371], ["Al", 0.4148, 0.6299, 0.2785], ["Sr", 0.0733, 0.162, 0.0336], ["O", 0.7978, 0.7276, 0.8471], ["Al", 0.3315, 0.6604, 0.0096], ["Al", 0.5975, 0.2341, 0.1188], ["O", 0.8797, 0.2489, 0.9886], ["Al", 0.1392, 0.2976, 0.3693], ["O", 0.5702, 0.7158, 0.7236], ["Sr", 0.0358, 0.77, 0.5705], ["Al", 0.0142, 0.9125, 0.1437], ["Al", 0.3391, 0.8468, 0.4461], ["Al", 0.3993, 0.1836, 0.0281], ["Sr", 0.5779, 0.2084, 0.8444], ["Sr", 0.1784, 0.0193, 0.7844], ["Al", 0.0968, 0.5089, 0.6989], ["O", 0.6236, 0.4003, 0.7939], ["O", 0.289, 0.5573, 0.2926], ["O", 0.7874, 0.5158, 0.7547], ["O", 0.4532, 0.2801, 0.1438], ["Sr", 0.7217, 0.9958, 0.0565], ["O", 0.0088, 0.4147, 0.6213], ["O", 0.1857, 0.7111, 0.0049], ["Al", 0.2365, 0.303, 0.8383], ["O", 0.8053, 0.2589, 0.7415], ["O", 0.2974, 0.1086, 0.0952], ["O", 0.3886, 0.7144, 0.8907], ["O", 0.6616, 0.3389, 0.0501], ["O", 0.7825, 0.0869, 0.4163], ["O", 0.3752, 0.2518, 0.8988], ["O", 0.3199, 0.9962, 0.4435], ["Sr", 0.8694, 0.6723, 0.0567], ["O", 0.9824, 0.8343, 0.0153], ["Sr", 0.2488, 0.5145, 0.4785], ["O", 0.7523, 0.072, 0.8747], ["O", 0.7948, 0.8492, 0.426], ["Al", 0.712, 0.4976, 0.8774], ["O", 0.5436, 0.1265, 0.0234], ["Sr", 0.3904, 0.1264, 0.3031], ["O", 0.0093, 0.589, 0.7929], ["Sr", 0.0035, 0.2178, 0.6358], ["Al", 0.2644, 0.9641, 0.0824], ["Sr", 0.4306, 0.5154, 0.7979], ["O", 0.5301, 0.5338, 0.2887], ["Sr", 0.5382, 0.4176, 0.4427], ["O", 0.856, 0.6887, 0.6126], ["Al", 0.4356, 0.8562, 0.919], ["O", 0.3928, 0.894, 0.0539], ["O", 0.1058, 0.2973, 0.2164], ["Al", 0.8551, 0.1744, 0.859], ["O", 0.6203, 0.6022, 0.9268], ["O", 0.82, 0.4824, 0.987], ["Sr", 0.2918, 0.7533, 0.7034], ["O", 0.8749, 0.3791, 0.2002], ["O", 0.2877, 0.3072, 0.4118], ["O", 0.7418, 0.9764, 0.6193], ["O", 0.0492, 0.5413, 0.149], ["O", 0.087, 0.8305, 0.7833], ["O", 0.9422, 0.0397, 0.1499], ["Al", 0.8137, 0.3584, 0.0599], ["O", 0.1629, 0.316, 0.9616], ["O", 0.5634, 0.211, 0.3998], ["O", 0.1576, 0.6109, 0.6225], ["Sr", 0.5454, 0.9371, 0.6893], ["O", 0.7513, 0.7915, 0.1763], ["Al", 0.7671, 0.7161, 0.4867], ["Al", 0.5211, 0.6799, 0.5838], ["Al", 0.8682, 0.6359, 0.75], ["Sr", 0.5422, 0.8307, 0.2081], ["O", 0.1625, 0.9563, 0.9665], ["O", 0.0739, 0.1883, 0.43], ["Al", 0.6425, 0.7276, 0.8559], ["Sr", 0.6736, 0.1704, 0.5779], ["O", 0.9835, 0.1068, 0.8219], ["Al", 0.0168, 0.4279, 0.2262], ["O", 0.7204, 0.3776, 0.5525], ["Al", 0.7407, 0.3871, 0.6973], ["O", 0.0596, 0.4307, 0.375], ["O", 0.419, 0.6736, 0.1363], ["O", 0.8514, 0.6563, 0.3766], ["Al", 0.8273, 0.9736, 0.5055], ["Sr", 0.882, 0.4758, 0.4698], ["O", 0.6305, 0.6711, 0.4934], ["Al", 0.6508, 0.1138, 0.3286], ["O", 0.976, 0.9727, 0.5518], ["O", 0.7038, 0.1735, 0.2096], ["Sr", 0.5475, 0.5078, 0.0951], ["O", 0.5913, 0.8507, 0.9231], ["O", 0.4282, 0.8028, 0.5652], ["Sr", 0.2796, 0.3987, 0.1552], ["O", 0.3954, 0.7673, 0.3347], ["Sr", 0.3271, 0.171, 0.5723], ["O", 0.2004, 0.2079, 0.7234], ["O", 0.1955, 0.8018, 0.4562], ["O", 0.3387, 0.5139, 0.9954], ["Al", 0.1053, 0.8213, 0.933], ["Sr", 0.108, 0.5095, 0.956], ["Al", 0.8448, 0.7833, 0.2989], ["O", 0.5073, 0.1357, 0.6661], ["O", 0.219, 0.4396, 0.7766], ["O", 0.4376, 0.5583, 0.5856], ["Sr", 0.1069, 0.9831, 0.3937], ["O", 0.5603, 0.0121, 0.2728], ["O", 0.1693, 0.9262, 0.1865], ["Sr", 0.9032, 0.1865, 0.2782]]}, "run_times": ["r²SCAN and HSE06 on the channel's crystal in our DFT code (4 atoms): 11 s on 16 vCPUs (Intel Xeon).", "melt and quench of the insulator on the channel with PET-MAD, 10 runs (294 atoms): 889 to 1,935 s each on 16 vCPUs (AMD EPYC, Intel Xeon).", "r²SCAN relaxation of the stack in our DFT code, 10 runs (384 atoms): 499 to 1,219 s each on 16 vCPUs (AMD EPYC, Intel Xeon).", "melt, quench and vibrations of the glass with PET-MAD, on its energy's gradient, 6 runs (108 atoms): 2,146 to 4,028 s each on 4 vCPUs (AMD EPYC, Intel Xeon).", "r²SCAN relaxation of the glass in our DFT code, 6 runs (108 atoms): 80 to 471 s each on 16 vCPUs (AMD EPYC, Intel Xeon).", "levels of the glass in our DFT code, once with HSE06 and twice with dielectric-dependent PBE0, 6 runs (108 atoms): 180 to 767 s each on 16 vCPUs (AMD EPYC, Intel Xeon)."]}